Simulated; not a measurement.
{"film": "amorphous In–W oxide (In:W = 5:1)", "defect": "an oxygen vacancy", "series": "Oxygen vacancies in amorphous In–W oxide (In:W = 5:1), from site to site", "method": "Plane-wave PAW DFT in our DFT code, at the one k-point (¼, ¼, ¼) and at the film's own fixed lattice. r²SCAN found the structures, with the middle of a smooth cutoff at 330 eV in the searches and then at 540 eV. HSE06, DD-PBE0 and HISS are single points at those structures, at 510 eV. DD-PBE0 has 1/ε∞ = 0.258 of exact exchange, by the film's calculated ε∞, and HISS is a double range-separated hybrid. An even number of electrons was relaxed without spin, and then tested for a lower magnetic state in r²SCAN, but in the hybrids' single points only at saddles with a narrow gap, and where W has about a fifth or more of r²SCAN's highest filled level. \"HSE06, relaxed\" is no single point, but has each structure converged again in HSE06. At each charge DFT relaxed starting structures about the site, and for a full shell that stayed there a learned potential proposed more. The lowest form at the site was taken, which needn't be the lowest in the cell. Where hops were searched, it then settled, step by step, into any lower minimum that it reaches with its electrons kept, either over less than 0.2 eV or, if that minimum is no hop away, by a way no higher than its lowest hop. Values are for the settled form unless they say otherwise. No search was made for single electrons on one or two W ions, which r²SCAN may not hold. A vacancy lies at that O site of the perfect film which is left over when all O are matched to those by the least movement, so it can move while trapped electrons stay on some of the same metals. An ionised one often settles at another site, and its main level then includes that move. Annealing, which wasn't done, would let an ionised one find lower sites and the glass close up further about it, and so raise its levels. Where no other start held two electrons, some moved metals or an O by 1 to 3 Å to make room for them, and how fast such a form arises is unknown. A formation energy has the Fermi level at the conduction edge, counts O from ½O₂ and H from ½H₂ at rest, and has Kumagai and Oba's correction for a charge's images. A level (q/q′) is the Fermi level at which those charges tie. Levels are counted from the same method's conduction edge in the perfect cell, with its atoms at rest, so a negative one is in the gap and a positive one in the band. That edge is at Γ, from a 2×2×2 mesh. Electrons that spread over more than a quarter of the atoms are the band's, and give no value. Atoms' shares and charges, lengths and harmonic wavenumbers are r²SCAN's. A free energy adds the ideal gas and three modes for each atom that comes or goes, and no other change in the film's vibrations or edges. To see whether the glass itself had relaxed, each full shell's form was undone, with any missing O put back in the best of up to 25 holes. A form one hop away wasn't, and may include such a gain. It's the end of one of the lowest few hops, and others may end lower. A metal counts as bonded to O and to H within 2.65 and 2.45 Å for In and 2.55 and 2.25 Å for W. A bond to O is broken or made if it passes that by 0.15 Å on both sides. Coordinates are in Å from the O, the vacant site, the H or the middle of two H.", "film's_making": "The film is modelled by 6 cubic and periodic cells of 165 atoms, with no surface and no hydrogen of their own. They're fully oxidised (In at +3, W at +6), so no cation dopes them, and they have no carriers. A learned potential cooled each from a melt, at 30 K/ps from 1,900 to 700 K, at no pressure. Its cations began mixed at random, and cells so small can't show whether they would separate. r²SCAN relaxed the cells to zero pressure, though a cube keeps a shear stress, mostly of 1 to 2 GPa, and aged them: it put a vacancy (neutral, and +2) or a proton at each O, or a hydride beside each metal atom, relaxed, undid that and relaxed again, and kept forms that were over 0.04 eV lower with no O–O or metal–metal bond. A wider search can still find lower ones. A sputtered or ALD film isn't made so, and its structure may differ.", "known_errors": "A random sample of defects was repeated, across some tens of amorphous oxides of In or Sn with various other cations. At the same structures, 34 r²SCAN levels differed in VASP by 0.03 eV, and 70 formation energies by 0.05 (root mean squares; 2 and 4% of the gap). From each method's conduction edge, 136 levels lay on average 0.53 eV higher in r²SCAN than in the RPA with G₀W₀'s edge, and 0.38 higher in HSE06 (20 and 14% of G₀W₀'s gap). DD-PBE0's and HISS's differed from the RPA's by 2 and 4% of it (root mean squares), though their gaps are 19 and 23% wider. None of those was a one-electron level, or that of a hydroxyl's own search. The following tests are of the same methods in amorphous In–Ga–Zn oxides, and not in this film. At 34 sites r²SCAN's search was repeated with twice the effort and another seed. Of their 60 forms, 49 kept their energy within 0.05 eV. Seven came out lower, by up to 0.4 eV (about 30% of r²SCAN's gap), and four higher, by up to 0.75. Forms in five compositions were relaxed again in cells eight times as large, in r²SCAN at the lower cutoff and with no new search. Some bare vacancies then gave their electrons to the band, and fell by 0.4 to 1.5 eV (30% of r²SCAN's gap or more), so the small cell can hold forms that a film wouldn't. They were all three neutral ones whose filled level lay within 0.3 eV of the conduction edge, three of 13 from there to 0.7, and seven of nine at +1 within 0.6, but none of 13 deeper forms. With electrons kept at the defect, 39 levels moved by 0.05 eV (root mean square; 4% of that gap), and 81 formation energies by 0.06, but 20 others, in which more than five atoms move over 0.5 Å, by 0.18 (15%). Where the ionised vacancy barely stays at its site, how far it settles depends on the search. ", "lab_check": "Nothing that this method gives for defects in this film has been checked against measurements. Against six measured amorphous oxides with Sn or Mg, HSE06's gaps were on average 31% too narrow, and HISS's and DD-PBE0's 12 and 15% off (root mean squares). What follows is of the same method in oxides of In, Ga and Zn alone. We found no measured thermodynamic level or formation energy of this defect in an amorphous film, so those and their trends with composition are unchecked. In crystalline ZnO, each method makes the vacancy deep, with no stable +1 charge, as is observed. Its filled level's depth there was 32% (1.0 eV) less than its absorption peak's energy in HSE06, which misses our bar of 0.8 eV, and 9 to 11% less in DD-PBE0 and HISS. With no bar set, 53 neutral vacancies' filled levels in amorphous InGaZnO₄ were compared with the mean optical depths of states in two sorts of transistor, which were put down to vacancies only by comparison with DFT. On average HSE06's were 17 and 31% too shallow, DD-PBE0's 36 and 13% too deep, and HISS's within 15%. HSE06's gap of amorphous InGaZnO₄ is 21% under measured ones, and DD-PBE0's and HISS's are 8 to 9% over.", "cell": {"atoms": "In50 W10 O105", "side_Å": 13.17, "film's_density_g/cm³": 6.73}, "site": "cell 6, site 156 (In4), an O that was chosen at random, apart from its cell's others", "that_O_in_the_perfect_film": {"its_metals_(and_how_many_O_each_has)": "In at 2.11 Å (6 O), In at 2.22 Å (6 O), In at 2.22 Å (6 O), In at 2.23 Å (6 O)", "Bader_charge_e": -1.29, "electron's_potential_energy_over_the_mean_at_O_eV": 0.72, "atoms_within_3.5_Å_xyz": "O 0.00 0.00 0.00; In 0.97 0.77 -1.71; In 1.00 0.23 1.97; In -1.48 1.61 0.37; In -1.40 -1.70 0.38; O -0.85 -0.82 2.30; O -2.71 -0.04 0.06; O 2.60 -0.58 0.88; O -0.15 2.65 -0.96; O 0.39 2.29 1.76; O -0.62 0.26 -2.94; O -0.87 -2.57 -1.49; O 2.07 -0.98 -2.18; O 2.51 1.82 -0.66; In 1.18 -2.68 -1.38; O 0.54 -3.10 0.82"}, "cell's_gap_eV": {"r²SCAN": 1.83, "HSE06": 2.83, "DD-PBE0": 3.62, "HISS": 3.72, "HSE06, relaxed": 2.87}, "calculated_static_permittivity_in_the_correction": 15.1, "charges": [{"charge": "+2", "starting_structures": "24, of which 1 went to another place or bonding", "film's_change": {"furthest_move": "In by 1.68 Å", "move_over_0.5_Å": "5 In, 10 O and 1 W", "bonds_broken": "6 In–O", "bonds_made": "8 In–O"}, "atoms_within_3.5_Å_xyz": "O -0.70 -0.58 1.91; In 0.98 0.86 -2.02; In -1.68 1.69 0.39; In 1.24 0.39 2.06; In -1.47 -1.92 0.41; O -2.56 -0.13 -0.10; O -0.24 2.39 -1.00; O 0.39 2.30 1.65; O 2.64 -0.63 0.92; O -0.82 0.14 -2.75; O 1.91 -0.99 -2.06; O 2.41 1.72 -0.71; O -0.96 -2.64 -1.49; O 0.63 -3.07 0.73; In 1.09 -2.83 -1.49", "formation_energy_eV": {"r²SCAN": 3.1, "HSE06": 3.26, "DD-PBE0": 3.99, "HISS": 4.31, "HSE06, relaxed": 3.35}, "of_which_the_images'_correction_in_r²SCAN_eV": 0.28}, {"charge": "+1", "starting_structures": "4, of which 4 gave electrons to the conduction band", "no_form": "r²SCAN found none here, and the hybrids weren't tried."}, {"charge": "0", "starting_structures": "68, of which 42 gave electrons to the conduction band and 11 went to another place or bonding", "trapped_electrons": {"of_the_highest_filled_level": "In with 3 O has 24% (and gains 0.64 e), In with 4 O has 15% (and gains 0.43 e)", "closest_of_those_metals": "In–In at 3.17 Å, against 3.78 in the perfect film"}, "film's_change": {"furthest_move": "O by 1.71 Å", "move_over_0.5_Å": "4 O, 2 In and 1 W", "bonds_broken": "5 In–O", "bonds_made": "4 In–O and 2 W–O"}, "atoms_within_3.5_Å_xyz": "In 1.14 0.77 -2.03; O -2.49 -0.06 0.23; In -1.63 1.87 0.38; In 0.95 0.26 2.31; In -1.62 -1.98 0.13; O 2.43 -0.47 0.96; O -0.11 -2.17 1.60; O -0.20 2.53 -1.01; O 0.28 2.27 1.67; O -0.69 0.28 -2.77; O 2.41 1.82 -0.76; O -0.97 -2.46 -1.72; O 2.14 -1.04 -2.10; In 1.13 -2.81 -1.67", "trapped_electrons'_Kohn–Sham_level_eV": {"r²SCAN": -1.06, "HSE06": -1.57, "DD-PBE0": -2.29, "HISS": -2.02, "HSE06, relaxed": -1.75}, "formation_energy_eV": {"r²SCAN": 5.07, "HSE06": 4.87, "DD-PBE0": 4.92, "HISS": 5.43, "HSE06, relaxed": 4.83}}], "level_(+2/0)_from_the_conduction_edge_eV": {"r²SCAN": 0.98, "HSE06": 0.81, "DD-PBE0": 0.47, "HISS": 0.56, "HSE06, relaxed": 0.74}, "stable_charge_at_the_conduction_edge,_before_any_hop": {"r²SCAN": "+2", "HSE06": "+2", "DD-PBE0": "+2", "HISS": "+2", "HSE06, relaxed": "+2"}, "those_methods_agree_on_it": true, "notes": ["At charge +2, the film doesn't go back once the defect is undone, but in r²SCAN stays 0.11 eV over where it began.", "At charge 0, the first starts gave no form, so further ones moved metals or an O by 1 to 3 Å, and how fast this one arises is unknown.", "At charge 0, a start in which the vacancy went to another site lay 2.0 eV lower in the search.", "At charge 0, the film doesn't go back once the defect is undone, but in r²SCAN stays 1.05 eV over where it began."], "note_on_the_runs": "A run of rough relaxations has up to four, with the time of all and the steps of the longest.", "run_times": ["rough r²SCAN relaxations of a search, in our DFT code, 52 runs (164 to 165 atoms): 88 to 2,481 s each on 4 vCPUs (AMD EPYC, Intel Xeon).", "relaxations with a learned potential, and not DFT, 2 runs (164 atoms): 7 to 8 s each on one shared H100.", "r²SCAN relaxation and single point, in our DFT code, 5 runs (164 to 165 atoms): 369 to 1,320 s each on 8 vCPUs (AMD EPYC, Intel Xeon).", "single points in HSE06, DD-PBE0, HISS, with the search for lower states, in our DFT code, 3 runs (164 to 165 atoms): 54 to 60 s each on one H100.", "HSE06 relaxation and single point, in our DFT code, 3 runs (164 to 165 atoms): 26 to 32 s each on one H100.", "the molecule O₂ in each method, in our DFT code (2 atoms): 322 s on 8 vCPUs (Intel Xeon).", "r²SCAN force constants by finite differences, in our DFT code (165 atoms): 437 s on 8 vCPUs (Intel Xeon).", "single points in r²SCAN, HSE06, DD-PBE0, HISS, with the search for lower states, in our DFT code (165 atoms): 149 s on one H100.", "single points in HSE06, with the search for lower states, in our DFT code (165 atoms): 46 s on one H100."]}